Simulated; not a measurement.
{"formula": "Cs2NaYF6", "space_group": "Fm-3m", "property": "lattice thermal conductivity", "of": {"temperature_K": 300}, "method": {"name": "the phonons' Boltzmann equation with three-phonon, four-phonon and isotope scattering, and wave-like tunnelling between branches, on forces from r²SCAN", "program": "The DFT code, phono3py 4.13 and FourPhonon 1.3, with our own scripts for the force constants", "known_error": "In our test of r²SCAN near 300 K on 7 crystals with such strongly damped phonons, it was typically a factor of 1.4 from the measured value, and mostly too low."}, "notes": ["The conductivity is a mean over directions, for the perfect lattice as it is at 0 K, whether or not that survives to this temperature.", "The force constants were fitted to the forces in 52 randomly displaced supercells, with Born charges found by perturbation theory with r²SCAN.", "The strongest bonds set the cubic forces' share, which says little of a loosely held atom.", "The carriers' medians are weighted by the heat that each mode carries, and that of the free path needn't be the product of the other two. These medians follow whichever modes still carry the heat, so more scattering can raise them.", "Branches are counted from the lowest at each wavevector.", "The phonons' mesh has 729 wavevectors, and a listed mode's share of the heat is that of all its equivalent wavevectors together. The modes nearest Γ also stand for the longer waves that the mesh misses, so their shares, and those of the lowest frequencies, depend on the mesh. The four-phonon rates are sampled at random, so the lifetime and share of a mode that is scattered mostly that way can be far off.", "Tunnelling between branches is in the conductivity, and is left out of the shares of the heat and of the medians.", "Wavevectors q are in the reciprocal axes of the conventional cell.", "The remaining notes are on the crystal's structure and ground state.", "The gap of a halide in r²SCAN is typically 25 to 35% too narrow, by our tests."], "caution": "Some of these results are doubtful; see the notes after them.", "values": {"conductivity_W_per_m_K": 1.0, "isotopically_pure_conductivity_W_per_m_K": 1.0, "conductivity_in_100_nm_grains_W_per_m_K": 0.91, "frequency_below_which_heat_is_carried_in_100_nm_grains_cm-1": {"50%": 46, "90%": 189}, "percent_of_heat_by_the_lowest_three_branches_in_100_nm_grains": 70, "lattice_thermal_diffusivity_mm2_per_s": 0.5, "isochoric_heat_capacity_MJ_per_m3_K": 2.07, "heat_carriers": {"median_free_path_nm": 10, "median_speed_km_per_s": 1.9, "median_lifetime_ps": 4.3, "percent_of_heat_capacity_that_carries_half_the_heat": 0.82}, "frequency_below_which_heat_is_carried_cm-1": {"50%": 42, "90%": 182}, "percent_of_heat_by_frequency_cm-1": {"0 to 25": 19, "25 to 50": 44, "50 to 75": 14, "75 to 100": 4, "100 to 125": 5, "125 to 150": 1, "150 to 175": 1, "175 to 200": 5, "200 to 225": 2, "over 225": 5}, "percent_of_heat_by_branch": {"1": 21, "2": 24, "3": 30, "4": 1, "5": 1, "6": 2, "7 to 30": 22}, "modes_that_carry_the_most_heat": [{"branch": 3, "at": "q = (1/9, 1/9, 1/9)", "equivalent_wavevectors": 8, "frequency_cm-1": 27, "speed_km_per_s": 3.6, "lifetime_ps": 14, "percent_of_heat": 10.5}, {"branch": 3, "at": "q = (1/3, 1/9, 1/9)", "equivalent_wavevectors": 24, "frequency_cm-1": 48, "speed_km_per_s": 2.9, "lifetime_ps": 4.8, "percent_of_heat": 4.8}, {"branch": 3, "at": "q = (2/9, 0, 0)", "equivalent_wavevectors": 6, "frequency_cm-1": 30, "speed_km_per_s": 3.5, "lifetime_ps": 8.7, "percent_of_heat": 4.0}, {"branch": 2, "at": "q = (2/9, 0, 0)", "equivalent_wavevectors": 6, "frequency_cm-1": 18, "speed_km_per_s": 2.1, "lifetime_ps": 22, "percent_of_heat": 3.8}, {"branch": 1, "at": "q = (2/9, 0, 0)", "equivalent_wavevectors": 6, "frequency_cm-1": 18, "speed_km_per_s": 2.1, "lifetime_ps": 22, "percent_of_heat": 3.8}, {"branch": 2, "at": "q = (1/9, 1/9, 1/9)", "equivalent_wavevectors": 8, "frequency_cm-1": 15, "speed_km_per_s": 2.1, "lifetime_ps": 16, "percent_of_heat": 3.7}, {"branch": 1, "at": "q = (1/9, 1/9, 1/9)", "equivalent_wavevectors": 8, "frequency_cm-1": 15, "speed_km_per_s": 2.1, "lifetime_ps": 16, "percent_of_heat": 3.7}, {"branch": 3, "at": "q = (2/9, 2/9, 0)", "equivalent_wavevectors": 12, "frequency_cm-1": 42, "speed_km_per_s": 3.2, "lifetime_ps": 5.5, "percent_of_heat": 3.6}], "heat_capacity_weighted_anharmonic_linewidth_percent_of_frequency": 6.0, "cubic_forces_at_classical_thermal_displacements_percent_of_harmonic": 25, "four_phonon_percent_of_heat_carrying_phonons_scattering": 17, "tunnelling_percent_of_conductivity": 21}, "structure": {"cell": {"a": 9.025}, "sites": [["Cs", "8c", 0.25, 0.25, 0.25], ["Na", "4a", 0, 0, 0], ["Y", "4b", 0.5, 0.5, 0.5], ["F", "24e", 0.2589, 0, 0]], "relaxed_in": "r²SCAN", "starting_structure": "a calculated one from the Materials Project"}, "ground_state": {"method": "r²SCAN", "program": "dft", "energy_above_hull_meV_per_atom": 0, "magnetic_order": "none"}, "notes_on_the_results": {"notes": ["The conductivity would be 21% higher without four-phonon scattering, and 1% lower in the relaxation-time approximation.", "Our own correction for the longest sound waves, which phono3py's mesh samples poorly, gives 12% of the conductivity.", "The grains' walls are taken to scatter every phonon. The conductivity in grains includes 0.22 W/(m K) of tunnelling, which was calculated again with the walls' scattering added to the modes' widths.", "Tunnelling isn't calculated again for the mean values without four-phonon scattering and with one isotope of each element, but is held at 0.22 W/(m K).", "By the fitted force constants, the lowest optical mode at Γ is 71 cm⁻¹, with 100% of its kinetic energy on Cs; and the lowest mode of the waves that double the cell, at L, is 49 cm⁻¹, moving the atoms mostly across the wavevector, with 74% of its kinetic energy on Cs, 14% on Y and 12% on F. A mode can be low because its atoms are heavy, so these shares needn't show which atom is held most loosely.", "At 300 K its phonons are strongly damped. Heat then also shifts their frequencies, which is left out, and can change the value by a third or more.", "A separate calculation of its harmonic spectrum, by frozen waves, found no imaginary mode at its own wavevectors."]}, "run_times": {"this_property": ["Drawing of randomly displaced supercells: 1 s on 4 vCPUs (Intel Xeon).", "r²SCAN single point, 46 runs: from 9 s (30 atoms, 4 k-points) to 25 s (40 atoms, 2×2×2 k-mesh) on 4 vCPUs (AMD EPYC), summing to 13 min.", "r²SCAN single point, 10 runs (50 atoms): from 9 s to 11 s (both of those: 2×2×2 k-mesh) on 16 vCPUs (AMD EPYC), summing to 99 s.", "r²SCAN DFPT permittivity and Born charges with their ground state (10 atoms, 4×4×4 k-mesh, further k-points of its own for the field's response): 13 s on 4 vCPUs (AMD EPYC).", "phono3py and FourPhonon, phonon Boltzmann transport with three-phonon scattering and randomly sampled four-phonon processes, after a fit of force constants to given forces (10 atoms, 729 three-phonon q-points): 47 s on 16 vCPUs (AMD EPYC).", "Together these used 92 vCPU-minutes."]}}